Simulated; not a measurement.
{"material": "amorphous SiO₂/largely crystalline HfO₂ with an oxide layer of Ce", "family": "dipole layers between amorphous silica and largely crystalline hafnia", "design": {"dopant": "Ce", "codopant": null, "share": 50}, "added_cations_1e14_per_cm2": {"Ce": 7.26}, "method": "Learned potentials made this structure. NEP89 quenched the two films, and PET-MAD relaxed them, and then, with every mass set to 25 u, melted the middle of the stack at 5000 K, held it at 3200 K for 4.5 ps, cooled it to 1400 K in 9 ps and then to 100 K, and relaxed it. r²SCAN at 500 eV (PAW, Γ point, dipole correction) then relaxed it for up to 12 steps, towards 0.12 eV/Å. Atoms tagged 0 stayed where the potentials put them, and those tagged 2 moved as one body. The undoped stacks' and crystalline oxides' values were calculated beforehand in the DFT code, with the same PAW files. A threshold shift is the vacuum step of a blank, which is the same stack with a layer of HfO₂, less this stack's.", "check_against_measurements": "This method missed its check: for six elements, differences between mean shifts were 0.32 V off, where 0.25 was allowed and predicting no change gives 0.44. That supports a large change's direction, and not its size. The other quantities are unchecked. No measured shift was compared for Ce.", "limits": "There is no silicon channel, gate metal or fixed charge, and the layer was put at the interface by hand. The potentials have no explicit long-range electrostatics. PET-MAD's energies favour large dipoles more than r²SCAN's do, so it probably exaggerates differences between layers. The slab's free faces can set its gap. The melt's height is fixed by an assumed volume for each oxide, which the added thickness mostly repeats.", "note": "This is one small glass. Its step scatters from glass to glass by 0.6 to 1.2 V, depending on the layer, so only the mean of many is a prediction. A state's shares are as the DFT code divides it among the atoms, and another division would give other shares.", "zero_of_the_shifts": "The blank only adds HfO₂ to HfO₂, which should shift nothing, yet its vacuum step lies 0.26 ± 0.05 V from that of the stack with no layer, for an unknown cause. So the zero of these shifts is unsure by about that much, and those from the blank were mostly more negative than the measured ones.", "threshold_shift_of_all_cells_V": {"mean": -0.481, "standard_error": 0.057, "cells": 124, "mean_from_the_stack_with_no_layer": -0.22}, "left_out_of_the_mean_because": "the gap was under 0.2 eV", "r2SCAN": {"vacuum_step_hafnia_less_silica_eV": 0.321, "slab_gap_eV": 0.058, "highest_filled_state_shares": {"Si": 0.0, "O": 0.96, "Hf": 0.04, "Ce": 0.0}, "lowest_empty_state_shares": {"Si": 0.0, "O": 0.04, "Hf": 0.0, "Ce": 0.96}, "threshold_shift_V": -1.947, "largest_force_left_eV_per_angstrom": 0.119, "dopants": {"Ce": {"effective_coordination_number": 5.08, "oxygen_bond_angstrom": 2.246, "share_of_its_oxygens_on_Si": 0.34, "share_of_its_oxygens_on_Hf": 0.62}}, "Si_O_Si_bridges": 43, "oxygens_on_one_Si": 11, "O_O_bonds": 0}, "structure_from_the_learned_potentials": {"cell_angstrom": [10.5, 10.5, 30.0], "elements": "Si Si O O Si O O Si O Si Si Si O O O O Si Si O O O O Si O O O O O Si O Si O O O O O Si O Si O Si O O O O O O O O O Si O Si Si Si Si O Si O O O O O Si Si O O O O O O Si O O O O O O Hf O O O O O Hf O O Hf O Hf O O Hf O O O Hf Hf O Hf Hf O O Hf O O O O Hf Hf O Hf Hf Hf O O O O Hf O O O O O O O Hf O Hf Hf O O Hf O O O O Hf Hf Hf O Hf O O O O O Ce Ce O O Ce O O O Ce O O O O O Ce O Ce Ce O O Ce", "tags": "100111101110010111010010101001011010100111000111111010001110000100111010112212212112222221111121121222211212222121211112221111112122212121211122111111111111111111111111", "positions_angstrom": [[4.81, 0.224, 16.698], [10.06, 7.42, 6.497], [2.42, 7.739, 7.635], [3.7, 8.077, 10.001], [8.993, 9.744, 13.262], [0.701, 3.362, 9.745], [7.625, 1.687, 15.349], [6.4, 3.985, 7.043], [5.365, 9.915, 10.519], [2.801, 1.404, 12.07], [8.278, 2.098, 11.728], [7.18, 6.887, 6.19], [9.618, 8.591, 7.549], [6.72, 5.115, 10.751], [2.889, 2.609, 8.559], [0.625, 9.442, 9.881], [0.57, 3.266, 11.362], [7.84, 4.411, 9.762], [6.654, 5.325, 6.101], [0.118, 4.734, 11.882], [2.307, 5.9, 5.84], [6.117, 7.909, 5.46], [6.941, 6.284, 11.884], [0.992, 3.598, 7.033], [4.385, 1.719, 12.128], [8.722, 7.001, 5.631], [0.279, 7.087, 10.784], [6.251, 1.048, 8.607], [8.091, 9.01, 7.913], [6.278, 5.775, 13.275], [3.432, 8.661, 8.485], [2.256, 0.726, 10.722], [4.154, 8.79, 12.622], [0.709, 1.144, 8.481], [8.176, 2.974, 10.323], [4.889, 4.062, 7.613], [9.784, 5.91, 11.16], [2.571, 5.163, 8.314], [4.986, 8.916, 6.085], [1.602, 8.662, 12.288], [1.573, 0.133, 9.398], [9.519, 9.118, 11.887], [0.806, 8.001, 5.593], [0.138, 6.085, 7.258], [6.625, 2.439, 6.462], [7.292, 0.87, 11.146], [9.949, 2.19, 11.824], [8.542, 6.47, 12.077], [1.95, 2.805, 12.124], [9.113, 5.396, 9.791], [4.797, 8.533, 11.124], [2.778, 10.134, 8.478], [0.403, 8.612, 11.236], [1.266, 2.675, 8.368], [3.678, 4.028, 8.679], [6.469, 0.862, 6.982], [6.061, 7.548, 11.358], [2.69, 9.225, 13.332], [7.267, 2.918, 12.755], [7.447, 4.266, 8.242], [7.717, 10.283, 6.926], [4.834, 8.659, 7.691], [3.55, 8.438, 5.398], [6.67, 0.117, 9.879], [1.484, 5.181, 7.088], [7.299, 7.582, 7.676], [4.154, 4.209, 10.214], [7.763, 9.506, 9.406], [7.585, 9.12, 13.745], [5.354, 0.035, 6.057], [4.67, 7.089, 16.101], [2.321, 7.546, 6.02], [2.249, 4.637, 20.913], [1.442, 3.236, 18.114], [3.583, 4.45, 24.55], [6.028, 7.945, 24.598], [5.898, 1.321, 17.137], [6.348, 6.193, 22.786], [7.465, 0.945, 23.066], [0.953, 1.954, 15.588], [3.627, 6.19, 22.59], [7.272, 2.788, 18.919], [0.188, 9.282, 20.244], [8.882, 9.692, 22.589], [7.465, 4.444, 23.072], [8.836, 7.945, 24.547], [3.582, 0.946, 24.541], [2.216, 7.942, 23.068], [6.023, 0.94, 24.591], [7.892, 1.333, 17.547], [9.539, 1.169, 19.357], [3.678, 4.414, 13.783], [8.794, 9.758, 20.306], [5.585, 4.23, 16.873], [8.83, 0.947, 24.542], [8.533, 0.849, 13.111], [2.031, 9.391, 19.815], [10.13, 6.192, 24.175], [1.477, 0.345, 18.246], [2.216, 4.444, 23.072], [4.881, 9.691, 24.17], [6.347, 2.695, 22.784], [1.102, 9.693, 22.788], [9.607, 1.499, 14.888], [9.597, 3.604, 14.61], [6.027, 4.44, 24.602], [10.428, 6.337, 20.179], [8.875, 2.698, 22.59], [4.879, 6.191, 24.178], [2.213, 0.945, 23.07], [3.626, 2.701, 22.591], [8.545, 6.397, 20.35], [7.468, 7.942, 23.072], [9.085, 7.038, 17.114], [1.097, 6.192, 22.781], [7.575, 8.101, 20.943], [2.188, 8.483, 17.924], [0.107, 5.569, 17.432], [8.516, 2.675, 20.505], [8.834, 4.45, 24.548], [3.629, 9.69, 22.585], [1.096, 2.693, 22.78], [7.725, 0.908, 21.05], [5.426, 6.633, 19.371], [2.161, 4.743, 15.89], [7.856, 5.773, 18.485], [1.024, 4.969, 19.368], [9.495, 0.362, 16.597], [10.129, 9.692, 24.177], [3.768, 5.95, 20.458], [0.778, 7.941, 24.598], [0.772, 0.945, 24.599], [4.878, 2.693, 24.177], [10.352, 3.447, 20.187], [0.777, 4.441, 24.598], [8.811, 8.035, 18.859], [3.586, 7.944, 24.54], [0.957, 1.81, 19.474], [10.127, 2.694, 24.175], [6.223, 4.529, 18.78], [0.138, 8.009, 16.304], [0.36, 3.77, 16.377], [6.352, 9.692, 22.778], [8.876, 6.195, 22.589], [7.665, 4.551, 20.862], [5.408, 2.721, 14.484], [4.815, 4.287, 20.059], [2.327, 6.864, 16.654], [4.805, 3.954, 12.298], [2.567, 0.361, 13.3], [2.508, 8.712, 14.833], [7.508, 4.041, 15.129], [9.06, 3.015, 16.98], [4.668, 9.614, 17.873], [2.099, 0.798, 20.756], [6.308, 8.377, 18.587], [2.725, 7.818, 20.811], [7.451, 10.209, 18.758], [10.242, 10.066, 14.245], [3.469, 1.057, 16.292], [7.352, 8.199, 16.655], [6.158, 7.677, 14.964], [8.051, 5.981, 15.593], [3.826, 3.268, 15.875], [6.199, 0.875, 13.719], [5.36, 10.016, 15.271], [2.707, 5.899, 18.65], [1.123, 10.043, 16.321]]}, "structure_after_r2SCAN": {"cell_angstrom": [10.5, 10.5, 30.0], "elements": "Si Si O O Si O O Si O Si Si Si O O O O Si Si O O O O Si O O O O O Si O Si O O O O O Si O Si O Si O O O O O O O O O Si O Si Si Si Si O Si O O O O O Si Si O O O O O O Si O O O O O O Hf O O O O O Hf O O Hf O Hf O O Hf O O O Hf Hf O Hf Hf O O Hf O O O O Hf Hf O Hf Hf Hf O O O O Hf O O O O O O O Hf O Hf Hf O O Hf O O O O Hf Hf Hf O Hf O O O O O Ce Ce O O Ce O O O Ce O O O O O Ce O Ce Ce O O Ce", "tags": "100111101110010111010010101001011010100111000111111010001110000100111010112212212112222221111121121222211212222121211112221111112122212121211122111111111111111111111111", "positions_angstrom": [[4.652, 0.508, 16.609], [10.06, 7.42, 6.497], [2.42, 7.739, 7.635], [3.707, 8.132, 10.023], [8.926, 9.916, 13.299], [0.682, 3.384, 9.725], [7.5, 1.931, 15.314], [6.4, 3.985, 7.043], [5.375, 10.002, 10.587], [2.794, 1.511, 12.041], [8.264, 2.207, 11.725], [7.18, 6.887, 6.19], [9.618, 8.591, 7.549], [6.684, 5.237, 10.717], [2.889, 2.609, 8.559], [0.615, 9.514, 9.936], [0.539, 3.332, 11.339], [7.828, 4.528, 9.752], [6.654, 5.325, 6.101], [0.087, 4.806, 11.832], [2.307, 5.9, 5.84], [6.117, 7.909, 5.46], [6.912, 6.365, 11.89], [0.992, 3.598, 7.033], [4.37, 1.857, 12.132], [8.722, 7.001, 5.631], [0.241, 7.195, 10.85], [6.251, 1.048, 8.607], [8.091, 9.01, 7.913], [6.245, 5.847, 13.274], [3.432, 8.661, 8.485], [2.302, 0.79, 10.699], [4.094, 8.899, 12.65], [0.709, 1.144, 8.481], [8.243, 3.133, 10.36], [4.889, 4.062, 7.613], [9.748, 6.002, 11.153], [2.571, 5.163, 8.314], [4.986, 8.916, 6.085], [1.546, 8.759, 12.358], [1.589, 0.159, 9.407], [9.472, 9.254, 11.945], [0.806, 8.001, 5.593], [0.138, 6.085, 7.258], [6.625, 2.439, 6.462], [7.346, 0.978, 11.07], [9.943, 2.252, 11.859], [8.509, 6.533, 12.095], [1.943, 2.908, 12.083], [9.075, 5.552, 9.76], [4.764, 8.63, 11.164], [2.778, 10.134, 8.478], [0.351, 8.719, 11.301], [1.266, 2.675, 8.368], [3.678, 4.028, 8.679], [6.469, 0.862, 6.982], [6.016, 7.638, 11.428], [2.637, 9.371, 13.364], [7.201, 3.046, 12.698], [7.447, 4.266, 8.242], [7.717, 10.283, 6.926], [4.834, 8.659, 7.691], [3.55, 8.438, 5.398], [6.687, 0.145, 9.887], [1.484, 5.181, 7.088], [7.299, 7.582, 7.676], [4.144, 4.25, 10.199], [7.741, 9.496, 9.409], [7.513, 9.289, 13.768], [5.354, 0.035, 6.057], [4.47, 7.26, 15.995], [2.321, 7.546, 6.02], [2.029, 5.014, 20.848], [1.229, 3.569, 18.086], [3.342, 4.828, 24.498], [5.788, 8.322, 24.546], [5.698, 1.654, 17.04], [6.107, 6.571, 22.734], [7.224, 1.323, 23.014], [0.821, 2.232, 15.568], [3.387, 6.567, 22.537], [7.099, 3.146, 18.826], [-0.001, 9.677, 20.186], [8.641, 10.07, 22.537], [7.225, 4.822, 23.02], [8.595, 8.323, 24.494], [3.341, 1.323, 24.489], [1.976, 8.32, 23.015], [5.783, 1.318, 24.538], [7.714, 1.67, 17.519], [9.329, 1.53, 19.318], [3.555, 4.623, 13.763], [8.599, 10.14, 20.295], [5.509, 4.551, 16.803], [8.589, 1.325, 24.49], [8.428, 1.008, 13.12], [1.852, 9.782, 19.819], [9.889, 6.57, 24.123], [1.364, 0.746, 18.25], [1.976, 4.822, 23.02], [4.641, 10.068, 24.117], [6.106, 3.073, 22.731], [0.861, 10.071, 22.736], [9.498, 1.743, 14.893], [9.473, 3.866, 14.528], [5.786, 4.818, 24.549], [10.226, 6.712, 20.086], [8.635, 3.076, 22.537], [4.638, 6.569, 24.125], [1.973, 1.322, 23.018], [3.386, 3.078, 22.539], [8.354, 6.76, 20.341], [7.228, 8.32, 23.019], [8.912, 7.357, 17.122], [0.857, 6.57, 22.728], [7.347, 8.474, 20.872], [2.003, 8.86, 17.905], [-0.067, 5.866, 17.344], [8.291, 3.049, 20.467], [8.593, 4.828, 24.495], [3.389, 10.068, 22.533], [0.856, 3.071, 22.728], [7.504, 1.283, 20.984], [5.244, 6.954, 19.331], [2.073, 4.99, 15.889], [7.712, 6.125, 18.456], [0.805, 5.319, 19.315], [9.357, 0.666, 16.613], [9.888, 10.07, 24.124], [3.56, 6.298, 20.425], [0.538, 8.318, 24.545], [0.532, 1.322, 24.547], [4.638, 3.071, 24.124], [10.122, 3.826, 20.137], [0.536, 4.818, 24.545], [8.619, 8.414, 18.824], [3.345, 8.321, 24.488], [0.741, 2.176, 19.476], [9.887, 3.071, 24.122], [6.053, 4.899, 18.762], [0.002, 8.309, 16.319], [0.256, 4.067, 16.326], [6.112, 10.069, 22.726], [8.635, 6.573, 22.537], [7.407, 4.922, 20.782], [5.343, 3.012, 14.427], [4.564, 4.61, 19.928], [2.172, 7.171, 16.642], [4.72, 4.12, 12.293], [2.528, 0.499, 13.282], [2.434, 8.919, 14.878], [7.427, 4.313, 15.061], [8.917, 3.317, 16.874], [4.498, 9.896, 17.764], [1.874, 1.182, 20.754], [6.139, 8.734, 18.621], [2.534, 8.168, 20.732], [7.238, 10.576, 18.715], [10.157, 10.306, 14.279], [3.312, 1.325, 16.169], [7.146, 8.459, 16.646], [6.032, 7.874, 14.959], [7.908, 6.289, 15.555], [3.774, 3.564, 15.863], [6.118, 1.119, 13.721], [5.239, 10.263, 15.211], [2.505, 6.259, 18.593], [1.014, 10.342, 16.378]]}, "run_times": ["melt and quench of 2 cells with the learned potential PET-MAD, 64 runs (168 atoms): 2,114 to 5,692 s each on 4 vCPUs (AMD EPYC, Intel Xeon).", "r²SCAN relaxation, 128 runs (168 atoms): 595 to 18,327 s each on 16 vCPUs (AMD EPYC, Intel Xeon).", "HSE06 single point, 4 runs (168 atoms): 548 to 1,435 s each on 16 vCPUs (AMD EPYC, Intel Xeon)."]}